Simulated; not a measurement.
{"formula": "Sr3ScP3", "space_group": "P2_1/c", "property": "point defect", "of": {"defect": "Sr on Sc's site"}, "method": {"name": "r²SCAN+rVV10 supercell at one k-point, searched from several starting structures in PBEsol, corrected for its size, and set against HSE06's band edges", "program": "VASP 6.6.1, with our DFT code for the band edges and the permittivity, and pydefect 0.10.1 for the correction"}, "notes": ["Charges from +3 to −1 were calculated, in a supercell of 56 atoms whose images lie 11.6 Å apart. There, at one mean-value k-point, away from Γ, VASP relaxed 18 defect structures with PBEsol, and then, with r²SCAN+rVV10, the best at each charge that the defect held. A relaxation stops, often at its first step in the second functional, once it is predicted to gain under 4 meV more in the first or 8 meV in the second, and that gain is counted. One that runs out of steps may have up to 50 meV left. The size correction (after Kumagai and Oba) uses a static permittivity of 13.9 to 14.9 by axis.", "The remaining notes are on the crystal's structure and ground state.", "The gap in r²SCAN+rVV10 is typically 20 to 30% too narrow, by our tests."], "caution": "The crystal's structure or ground state is in some doubt; see the notes after the results.", "values": {"host_band_gap_eV": 2.35, "stable_charges": [3, -1], "further_charges_may_be_stable": true, "transition_levels": [{"charges": "+3/-1", "above_valence_band_eV": 0.58, "below_conduction_band_eV": 1.77}], "formation_energy_with_fermi_level_at_valence_band_top_eV": {"+3": 0.57, "+2": 1.52, "+1": 2.61, "-1": 2.89}, "formation_energy_with_fermi_level_in_mid_gap_eV": 1.71, "growth_for_these_energies": {"favours_the_defect": "most", "chemical_potentials_from_elements_at_0_K_eV": {"Sr": -0.99, "Sc": -1.73}, "in_equilibrium_with": ["the phases into which the crystal would decompose, in its place", "solid ScP from the Materials Project", "solid Sr₃P₂ from the Materials Project", "solid Sr₅P₄ (structure by analogy)"]}, "opposite_growth": {"chemical_potentials_from_elements_at_0_K_eV": {"Sr": -0.41, "Sc": -0.85}, "in_equilibrium_with": ["the phases into which the crystal would decompose, in its place", "solid ScP from the Materials Project", "solid Sr₃P₂ from the Materials Project", "solid Sr₅P₃ (structure by analogy)"], "adds_to_formation_energy_eV": 0.29}}, "structure": {"cell": {"a": 8.717, "b": 7.664, "c": 12.157, "beta": 96.72}, "sites": [["Sr", "4e", 0.0901, 0.1666, 0.1269], ["Sr", "4e", 0.3125, 0.7356, 0.79], ["Sr", "4e", 0.4008, 0.2336, 0.9201], ["Sc", "4e", 0.1716, 0.5882, 0.0486], ["P", "4e", 0.0842, 0.0584, 0.3644], ["P", "4e", 0.2584, 0.6068, 0.5131], ["P", "4e", 0.3805, 0.0766, 0.6636]], "relaxed_in": "r²SCAN+rVV10", "starting_structure": "a calculated one from the Alexandria database"}, "ground_state": {"method": "r²SCAN+rVV10", "program": "our DFT code", "energy_above_hull_meV_per_atom": 33, "magnetic_order": "none"}, "notes_on_the_results": {"notes": ["Aligned by the mean electrostatic potential, HSE06's valence-band top lies 0.25 eV below r²SCAN+rVV10's, and its conduction-band bottom 0.22 eV above r²SCAN+rVV10's, whose gap is 1.89 eV with the supercell's settings. Unless it is said below, a deep level stays put while those edges move, so its depth changes by that edge's shift.", "The level (+3/−1) takes more than one electron at once (negative U), and there the charge +2 lies 0.37 eV higher, +1 lies 0.88 eV higher and 0 lies 0.01 eV higher with its hole self-trapped (and its self-interaction taken out).", "At a charge of −1, it has 4 P at 2.77 to 2.85 Å and 1 Sr at 3.30 Å, where Sc had 4 P at 2.50 to 2.59 Å and 1 Sr at 3.33 Å. At a charge of +3, it has 5 P at 2.78 to 3.22 Å and 1 Sr at 3.17 Å, where Sc had 4 P at 2.50 to 2.59 Å (of which 1 P is now 4.12 Å away), and lies 2.8 Å off the site, and one P atom has moved 2.2 Å towards the defect's site, and two P have formed a bond of 2.24 Å.", "These energies put the crystal 13 meV per atom above its competing phases of other formulas, which is within the functional's error, so it is taken as level with them, which narrows the chemical potentials' range or fixes them.", "The following capture's numbers are only for information, and aren't settled, since one of its two states is never stable. At a charge of 0 the defect can capture an electron from the conduction-band bottom, which frees 1.78 eV. The atoms then move, by 4.2 amu^½ Å in mass-weighted distance, and give 0.37 eV to phonons, so the emission peaks at 1.41 eV. Of that relaxation, 0.13 eV is the correction for the cell's size, mostly for the ions' polarisation beyond it. The motion and its forces are only those within the cell. By the forces that set off that motion, the phonons' mean energy is 20 meV, and so the Huang–Rhys factor is 19. That makes the band 0.20 eV wide at half its height in the cold, and 0.33 eV at 300 K. The two states' parabolas cross 1.3 eV up, which is the classical barrier to capture without light. Any error in HSE06's gap passes into these energies. This capture is at the level (0/−1), 0.57 eV above the valence-band top and 1.78 eV below the conduction-band bottom. That isn't among the levels above, since the state at a charge of 0 misses being stable by 0.01 eV where it comes nearest. In that state the hole traps itself. 49% of its orbital is on one P, with 10% on one Sr and 13% in all on two more P nearby. The first P's 7 bonds to Sr, of 2.77 to 3.71 Å, change by between −0.05 and +0.47 Å. The P moves 0.25 Å relative to those neighbours.", "With the Fermi level at the valence-band top, the formation energy is 2.32 eV at a charge of 0. By these runs that charge is never stable.", "At a charge of +3 it has moved so far that it is really an interstitial beside a vacancy. This Sr has no valence electron left to give once the defect's charge is −1, so at +3 the further holes are on the host's atoms. Only the nearest neighbours are listed, so longer bonds may be left out.", "The remaining notes are on the crystal's structure and ground state.", "The crystal lies 33 meV per atom above another structure of this formula, one built by analogy with a form of Sr₃InP₃, in space group Pnma."], "on_the_method": {"known_error": "This sort of defect wasn't checked systematically, but donors' levels deeper than 0.1 eV were 0.4 eV from measured ones on average, and anion vacancies' 0.6 eV; formation energies were 0.5 eV off for Schottky and Frenkel pairs, nearly all in halides, and a like calculation of neutral oxygen vacancies was 0.8 eV off."}}, "run_times": {"this_property": ["Our DFT code, r²SCAN single point (28 atoms, 18 k-points): 25 s on 4 vCPUs (Intel Xeon).", "Our DFT code, r²SCAN single point (28 atoms, 48 k-points): 15 s on 16 vCPUs (AMD EPYC).", "Our DFT code, r²SCAN single point with band energies, 4 runs (28 atoms): from 14 s (18 k-points, bands at 24 k-points) to 28 s (18 k-points, bands at 58 k-points) on 16 vCPUs, summing to 77 s.", "Our DFT code, HSE06 single point with band energies (28 atoms, 12 k-points, bands at 3 k-points): 4.4 min on 32 vCPUs (Intel Xeon).", "Our DFT code, r²SCAN DFPT Γ-point phonons, permittivity and Born charges with their ground state (28 atoms, 18 k-points, further k-points of its own for the field's response): 5.0 min on 16 vCPUs (Intel Xeon).", "pydefect, finite-size charge corrections, 26 runs: 1 to 3 s each on 4 vCPUs, summing to 61 s.", "Its runs, timed or not, include those on the perfect crystal, and any on an element, but not those behind its hull of competing phases."]}}